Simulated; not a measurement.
{"series": "IrI*, on the clean faces of conductors", "what_changes": "the face", "about": "These values are gathered from the members' own records, and the series may have further members that aren't given here. A pair of members is compared in the methods that have both. The methods disagree on it if two put it in opposite orders, each by more than any stated margin, and it's otherwise too close to tell if one is within that margin. Signs are counted likewise. A percentage is null where the mean size is within the margin. Agreement between methods doesn't show that they're right.", "quantities": [{"quantity": "the energy of Ir(solid) + HI(g) → IrI* + 0.5 H2(g), in eV", "methods_and_checks": ["Plane-wave PAW DFT. rev-vdW-DF2 made the structures and vibrations, from starts that learned potentials proposed, and r²SCAN+rVV10, optB88-vdW and RPBE are single points on those structures. optB88-vdW is close kin to rev-vdW-DF2, so their agreement shows little, and RPBE has no dispersion, so it binds large fragments too weakly. A star marks what is adsorbed. Each fragment is alone in its cell on a clean face, where a film that grows is crowded and rough. Energies are electronic, with no zero-point energy unless they say so. Against 9 binding energies of H, O and small molecules on Ru, Rh and Ir, derived from measurements, the mean absolute error was 0.33 eV (29% of the mean size) in rev-vdW-DF2, 0.49 (43%) in r²SCAN+rVV10, 0.33 (29%) in optB88-vdW and 0.29 (25%) in RPBE. In rev-vdW-DF2, all of them were too strong. RPBE's error is mostly that of NH₃ and two alkanes, which it binds too weakly or not at all. In rev-vdW-DF2, 7 differences between them of over 0.2 eV (0.61 on average) were 25% off, and 100% had the right sign. So rev-vdW-DF2 missed our pass mark (0.2 eV and 25%, with differences under 50% off and 85% right in sign). Trends between faces are barely tested. No measured case had a halogen, a precursor or a large ligand, or was on Mo or a compound. In all 26 whole reactions that were checked against tabulated enthalpies (of metal halides, carbonyls and RuO₄), all four methods put the way from the gaseous precursor to the film too far uphill, by a mean 1.6 to 1.9 eV a molecule (47% to 57% of the mean size). Their spread doesn't show this error, and how it's shared among the steps is unknown."], "members": [{"member": "Ir(111)", "rev-vdW-DF2": -0.34, "r²SCAN+rVV10": -0.44, "optB88-vdW": -0.46, "RPBE": -0.2}, {"member": "IrAl(110)", "rev-vdW-DF2": -0.26, "r²SCAN+rVV10": -0.31, "optB88-vdW": -0.44, "RPBE": -0.13}, {"member": "IrSi(011)", "rev-vdW-DF2": -0.79, "r²SCAN+rVV10": -0.87, "optB88-vdW": -0.9, "RPBE": -0.44}], "agreement": {"margin": 0.05, "all methods but RPBE": {"on_each_member's_sign": {"agree": 3, "disagree": 0}, "on_each_pair's_order": {"agree": 2, "disagree": 0, "too_close_to_tell": 1}}, "all methods": {"on_each_member's_sign": {"agree": 3, "disagree": 0}, "on_each_pair's_order": {"agree": 2, "disagree": 0, "too_close_to_tell": 1}}, "r²SCAN+rVV10 against rev-vdW-DF2": {"on_each_member's_sign": {"agree": 3, "disagree": 0}, "on_each_pair's_order": {"agree": 3, "disagree": 0}, "mean_difference": -0.0767, "mean_absolute_difference_as_percent_of_the_mean_size": 16.5, "mean_absolute_difference_in_changes_between_members_as_percent_of_their_mean_size": 9.4}, "optB88-vdW against rev-vdW-DF2": {"on_each_member's_sign": {"agree": 3, "disagree": 0}, "on_each_pair's_order": {"agree": 2, "disagree": 0, "too_close_to_tell": 1}, "mean_difference": -0.137, "mean_absolute_difference_as_percent_of_the_mean_size": 29.5, "mean_absolute_difference_in_changes_between_members_as_percent_of_their_mean_size": 13.2}, "RPBE against rev-vdW-DF2": {"on_each_member's_sign": {"agree": 3, "disagree": 0}, "on_each_pair's_order": {"agree": 3, "disagree": 0}, "mean_difference": 0.207, "mean_absolute_difference_as_percent_of_the_mean_size": 44.6, "mean_absolute_difference_in_changes_between_members_as_percent_of_their_mean_size": 41.5}}}]}